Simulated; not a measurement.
{"formula": "MgSnN2", "space_group": "Pna2_1", "property": "phonon spectrum", "method": {"name": "harmonic phonons by finite displacements in r²SCAN", "program": "The DFT code for the forces and phonopy 4.13 for the interpolation, with our own scripts for the force constants and sums", "known_error": "In our tests of r²SCAN on insulators without moments, the highest optical frequency at Γ, without any longitudinal shift, was typically 1.3% from the measured one (91 crystals) and the entropy at 298 K 1.2% (62), with nine in ten within about 6 and 4%, but one soft polar mode was 30% too low."}, "notes": ["The force constants are from frozen waves at 8 distinct wavevectors, on a superlattice that is at least 10 Å across.", "The LO–TO splitting is from Born charges and ε∞ found by perturbation theory with r²SCAN.", "The optical frequencies at Γ are without the shift of the longitudinal modes.", "The sums over the modes are given whether or not the crystal survives to each temperature, and leave out anharmonicity and thermal expansion.", "An instability between the calculated wavevectors could be missed, as could a weak one to a uniform strain.", "The Debye temperature is that of a Debye spectrum with the same mean frequency, and can lie far from the usual one, which rests on the sound waves.", "The dispersion's lines are in the reciprocal axes of the conventional cell, and run from Γ up to the wave that doubles the primitive cell. A point with * is interpolated, which is least sure for the lowest branches, and can make a real mode imaginary. At ζ = 0 the longitudinal modes have their shift for that direction.", "Wavevectors q are in the reciprocal axes of the conventional cell.", "The values leave out spin–orbit coupling.", "The remaining notes are on the crystal's structure and ground state.", "The gap in r²SCAN is typically 20 to 30% too narrow, by our tests."], "structure": {"cell": {"a": 5.913, "b": 6.878, "c": 5.477}, "sites": [["Mg", "4a", 0.0831, 0.1246, 0], ["Sn", "4a", 0.0834, 0.6257, 0.0029], ["N", "4a", 0.0788, 0.6221, 0.382], ["N", "4a", 0.0852, 0.1276, 0.3843]], "relaxed_in": "r²SCAN", "starting_structure": "a calculated one from the Materials Project"}, "values": {"has_imaginary_modes": false, "highest_frequency_cm-1": 720, "optical_frequencies_at_gamma_cm-1": [112, 117, 124, 129, 168, 171, 172, 196, 212, 227, 244, 255, 264, 293, 297, 299, 324, 336, 346, 351, 360, 462, 464, 477, 478, 487, 489, 497, 504, 529, 533, 543, 554, 555, 576, 583, 588, 612, 626, 627, 628, 630, 664, 668, 671], "highest_longitudinal_frequency_at_gamma_cm-1": 720, "frequencies_at_zone_boundary_cm-1": {"q = (0, 1/2, 0)": [83, 83, 85, 85, 129, 129, 172, 172, 178, 178, 182, 182, 247, 247, 264, 264, 276, 276, 314, 314, 340, 340, 345, 345, 466, 466, 468, 468, 490, 490, 507, 507, 535, 535, 553, 553, 581, 581, 602, 602, 620, 620, 636, 636, 662, 662, 696, 696], "q = (1/2, 0, 0)": [84, 84, 92, 92, 114, 114, 162, 162, 168, 168, 176, 176, 245, 245, 260, 260, 261, 261, 332, 332, 337, 337, 354, 354, 463, 463, 474, 474, 490, 490, 514, 514, 533, 533, 556, 556, 572, 572, 581, 581, 624, 624, 630, 630, 657, 657, 702, 702], "q = (0, 0, 1/2)": [87, 87, 87, 87, 124, 124, 132, 132, 166, 166, 166, 166, 233, 233, 236, 236, 255, 255, 343, 343, 354, 354, 371, 371, 474, 474, 484, 484, 492, 492, 500, 500, 547, 547, 551, 551, 576, 576, 595, 595, 618, 618, 624, 624, 672, 672, 683, 683], "q = (1/2, 1/2, 0)": [103, 103, 104, 104, 131, 131, 160, 160, 177, 177, 181, 181, 255, 255, 262, 262, 269, 269, 306, 306, 333, 333, 343, 343, 467, 467, 470, 470, 494, 494, 502, 502, 536, 536, 565, 565, 569, 569, 596, 596, 626, 626, 626, 626, 670, 670, 695, 695], "q = (0, 1/2, 1/2)": [104, 104, 114, 114, 119, 119, 146, 146, 170, 170, 176, 176, 218, 218, 243, 243, 279, 279, 314, 314, 350, 350, 363, 363, 465, 465, 482, 482, 489, 489, 508, 508, 548, 548, 558, 558, 575, 575, 608, 608, 618, 618, 626, 626, 670, 670, 689, 689], "q = (1/2, 0, 1/2)": [111, 111, 111, 111, 136, 136, 136, 136, 160, 160, 160, 160, 216, 216, 216, 216, 288, 288, 288, 288, 375, 375, 375, 375, 478, 478, 478, 478, 505, 505, 505, 505, 553, 553, 553, 553, 583, 583, 583, 583, 614, 614, 614, 614, 683, 683, 683, 683], "q = (1/2, 1/2, 1/2)": [115, 115, 117, 117, 136, 136, 142, 142, 171, 171, 173, 173, 222, 222, 231, 231, 292, 292, 293, 293, 351, 351, 353, 353, 473, 473, 478, 478, 493, 493, 517, 517, 557, 557, 562, 562, 579, 579, 590, 590, 614, 614, 624, 624, 677, 677, 688, 688]}, "dispersion_cm-1": {"(ζ, 0, 0)": {"ζ = 0": [0, 0, 0, 112, 117, 124, 129, 168, 171, 173, 196, 212, 227, 244, 256, 264, 293, 298, 299, 324, 336, 346, 351, 360, 463, 464, 477, 478, 487, 497, 504, 517, 529, 533, 554, 555, 576, 577, 583, 593, 612, 626, 628, 630, 656, 668, 671, 720], "ζ = 1/4*": [48, 48, 91, 106, 120, 126, 127, 161, 168, 170, 186, 197, 225, 246, 251, 264, 284, 290, 313, 327, 335, 346, 352, 355, 462, 464, 474, 477, 489, 492, 509, 517, 531, 533, 554, 557, 571, 575, 583, 585, 618, 627, 629, 630, 656, 661, 684, 715], "ζ = 1/2": [84, 84, 92, 92, 114, 114, 162, 162, 168, 168, 176, 176, 245, 245, 260, 260, 261, 261, 332, 332, 337, 337, 354, 354, 463, 463, 474, 474, 490, 490, 514, 514, 533, 533, 556, 556, 572, 572, 581, 581, 624, 624, 630, 630, 657, 657, 702, 702]}, "(0, ζ, 0)": {"ζ = 0": [0, 0, 0, 112, 117, 124, 129, 168, 171, 173, 197, 212, 227, 244, 255, 264, 293, 297, 299, 325, 336, 346, 351, 360, 463, 464, 477, 480, 487, 489, 504, 508, 529, 533, 543, 555, 576, 583, 588, 611, 612, 627, 628, 630, 664, 668, 671, 710], "ζ = 1/4*": [43, 44, 76, 109, 114, 131, 147, 167, 172, 179, 192, 198, 238, 245, 264, 266, 277, 287, 311, 321, 333, 344, 349, 354, 464, 464, 473, 474, 489, 490, 506, 508, 533, 534, 546, 556, 577, 583, 593, 609, 615, 624, 630, 635, 660, 666, 681, 707], "ζ = 1/2": [83, 83, 85, 85, 129, 129, 172, 172, 178, 178, 182, 182, 247, 247, 264, 264, 276, 276, 314, 314, 340, 340, 345, 345, 466, 466, 468, 468, 490, 490, 507, 507, 535, 535, 553, 553, 581, 581, 602, 602, 620, 620, 636, 636, 662, 662, 696, 696]}, "(0, 0, ζ)": {"ζ = 0": [0, 0, 0, 112, 117, 124, 129, 168, 171, 173, 196, 212, 227, 244, 255, 265, 293, 297, 299, 324, 337, 346, 351, 360, 463, 477, 478, 487, 489, 497, 502, 504, 529, 543, 554, 555, 576, 583, 588, 594, 612, 626, 627, 630, 664, 668, 671, 701], "ζ = 1/4*": [50, 51, 97, 107, 108, 121, 128, 157, 165, 167, 180, 183, 225, 240, 249, 251, 253, 295, 322, 342, 348, 350, 358, 365, 465, 479, 480, 486, 489, 496, 499, 503, 537, 544, 552, 554, 575, 583, 592, 594, 616, 620, 625, 628, 669, 670, 672, 696], "ζ = 1/2": [87, 87, 87, 87, 124, 124, 132, 132, 166, 166, 166, 166, 233, 233, 236, 236, 255, 255, 343, 343, 354, 354, 371, 371, 474, 474, 484, 484, 492, 492, 500, 500, 547, 547, 551, 551, 576, 576, 595, 595, 618, 618, 624, 624, 672, 672, 683, 683]}}, "density_of_states": {"bin_width_cm-1": 40, "percent_of_modes": [0, 1, 7, 7, 9, 5, 7, 3, 8, 2, 0, 7, 9, 8, 8, 9, 4, 4]}, "mean_frequency_cm-1": 392, "mean_frequency_by_element_cm-1": {"Mg": 325, "Sn": 188, "N": 527}, "debye_temperature_of_the_mean_frequency_K": 752, "widest_gap_cm-1": 87, "branch_groups": [{"branches": 24, "range_cm-1": [0, 375], "kinetic_energy_percent": {"Sn": 47, "Mg": 40, "N": 13}}, {"branches": 8, "range_cm-1": [462, 517], "kinetic_energy_percent": {"N": 76, "Mg": 22}}, {"branches": 12, "range_cm-1": [529, 636], "kinetic_energy_percent": {"N": 92}}, {"branches": 4, "range_cm-1": [656, 720], "kinetic_energy_percent": {"N": 94}}], "zero_point_energy_meV_per_atom": 72.9, "vibrational_free_energy_meV_per_atom": {"50 K": 73, "100 K": 72, "200 K": 64, "298 K": 50, "600 K": -29, "1000 K": -187}, "vibrational_entropy_J_per_K_mol_atoms": {"50 K": 0.9, "100 K": 3.9, "200 K": 10.8, "298 K": 17.2, "600 K": 31.8, "1000 K": 43.8}, "isochoric_heat_capacity_J_per_K_mol_atoms": {"50 K": 2.3, "100 K": 6.6, "200 K": 13.8, "298 K": 18.2, "600 K": 22.8, "1000 K": 24.1}, "isochoric_specific_heat_at_298_K_J_per_g_K": 0.425, "mean_on_site_force_constant_N_per_m": {"Mg": 169, "Sn": 367, "N": 246}, "rms_displacement_along_one_axis_at_298_K_Å": {"Mg": 0.074, "Sn": 0.063, "N": 0.072}, "rms_displacement_along_one_axis_at_0_K_Å": {"Mg": 0.05, "Sn": 0.032, "N": 0.052}, "rms_displacement_by_axis_at_298_K_Å": {"Mg": {"a": 0.073, "b": 0.072, "c": 0.077}, "Sn": {"a": 0.061, "b": 0.063, "c": 0.065}, "N": {"a": 0.072, "b": 0.071, "c": 0.074}}}, "ground_state": {"method": "r²SCAN", "program": "dft", "energy_above_hull_meV_per_atom": 0, "magnetic_order": "none"}, "notes_on_the_results": {"notes": ["The zone's boundary is listed only where a wave doubles the cell. The softest mode there has 78% of its kinetic energy on Sn and 13% on N. Sn moves furthest."]}, "run_times": {"this_property": ["r²SCAN single point (16 atoms, 128 k-points): 25 s on 4 vCPUs (AMD EPYC).", "r²SCAN single point, 108 runs: from 9 s (16 atoms, 128 k-points) to 26 s (32 atoms, 4×4×4 k-mesh) on 16 vCPUs, summing to 34 min.", "r²SCAN DFPT permittivity and Born charges with their ground state (16 atoms, 72 k-points, 294-point k-mesh for the density and further k-points of its own for the field's response): 92 s on 16 vCPUs (Intel Xeon).", "phonopy, phonon spectrum and thermal properties from given force constants (16 atoms): 3 s on 4 vCPUs (AMD EPYC).", "phonopy, phonon density of states from given force constants (16 atoms): 2 s on 4 vCPUs (AMD EPYC).", "phonopy, phonon dispersion from given force constants (16 atoms): 2 s on 4 vCPUs (AMD EPYC).", "Together these used 9.5 vCPU-hours."]}}